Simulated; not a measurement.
{"material": "amorphous SiO₂/largely crystalline HfO₂ with an oxide layer of 75% Al and 25% Pb", "family": "dipole layers between amorphous silica and largely crystalline hafnia", "design": {"dopant": "Pb", "codopant": "Al", "share": 75}, "added_cations_1e14_per_cm2": {"Al": 5.44, "Pb": 1.81}, "method": "Learned potentials made this structure. NEP89 quenched the two films, and PET-MAD relaxed them, and then, with every mass set to 25 u, melted the middle of the stack at 5000 K, held it at 3200 K for 4.5 ps, cooled it to 1400 K in 9 ps and then to 100 K, and relaxed it. r²SCAN at 500 eV (PAW, Γ point, dipole correction) then relaxed it for up to 12 steps, towards 0.12 eV/Å. Atoms tagged 0 stayed where the potentials put them, and those tagged 2 moved as one body. The undoped stacks' and crystalline oxides' values were calculated beforehand in the DFT code, with the same PAW files. A threshold shift is the vacuum step of a blank, which is the same stack with a layer of HfO₂, less this stack's.", "check_against_measurements": "This method missed its check: for six elements, differences between mean shifts were 0.32 V off, where 0.25 was allowed and predicting no change gives 0.44. That supports a large change's direction, and not its size. The other quantities are unchecked. Measured with Al alone, in other stacks: +40 mV for each 10¹⁴/cm² (Suarez-Segovia et al., IEEE Electron Device Letters), and +0.12 V for 0.56 nm of its oxide (Zheng et al., IEEE Transactions on Electron Devices, 2022). No measured shift was compared for Pb.", "limits": "There is no silicon channel, gate metal or fixed charge, and the layer was put at the interface by hand. The potentials have no explicit long-range electrostatics. PET-MAD's energies favour large dipoles more than r²SCAN's do, so it probably exaggerates differences between layers. The slab's free faces can set its gap. The melt's height is fixed by an assumed volume for each oxide, which the added thickness mostly repeats.", "note": "This is one small glass. Its step scatters from glass to glass by 0.6 to 1.2 V, depending on the layer, so only the mean of many is a prediction. A state's shares are as the DFT code divides it among the atoms, and another division would give other shares.", "zero_of_the_shifts": "The blank only adds HfO₂ to HfO₂, which should shift nothing, yet its vacuum step lies 0.26 ± 0.05 V from that of the stack with no layer, for an unknown cause. So the zero of these shifts is unsure by about that much, and those from the blank were mostly more negative than the measured ones. This layer's mean shift is negative from the blank and positive from the stack with no layer, so the calculation doesn't show which way it moves a threshold.", "threshold_shift_of_all_cells_V": {"mean": -0.208, "standard_error": 0.081, "cells": 128, "mean_from_the_stack_with_no_layer": 0.057}, "r2SCAN": {"vacuum_step_hafnia_less_silica_eV": -2.271, "slab_gap_eV": 3.238, "highest_filled_state_shares": {"Si": 0.03, "O": 0.94, "Hf": 0.0, "Al": 0.01, "Pb": 0.01}, "lowest_empty_state_shares": {"Si": 0.0, "O": 0.38, "Hf": 0.46, "Al": 0.0, "Pb": 0.16}, "threshold_shift_V": 0.249, "largest_force_left_eV_per_angstrom": 0.114, "dopants": {"Al": {"effective_coordination_number": 4.27, "oxygen_bond_angstrom": 1.803, "share_of_its_oxygens_on_Si": 0.52, "share_of_its_oxygens_on_Hf": 0.48}, "Pb": {"effective_coordination_number": 5.09, "oxygen_bond_angstrom": 2.473, "share_of_its_oxygens_on_Si": 0.25, "share_of_its_oxygens_on_Hf": 0.67}}, "Si_O_Si_bridges": 42, "oxygens_on_one_Si": 12, "O_O_bonds": 0}, "structure_from_the_learned_potentials": {"cell_angstrom": [10.5, 10.5, 29.0], "elements": "Si O Si O Si O Si Si O O O Si O Si O O O Si O O O O Si O Si O O O O Si O O O O O O Si Si Si Si Si O O O O O Si O O O O O O O O O Si O O O Si Si O O O Si O Si O O Si Si O O Hf Hf O O Hf O Hf O O O O Hf Hf O Hf O Hf O O Hf O O O O O Hf O Hf O O O O Hf O O O O Hf O O Hf O O Hf Hf O O Hf O Hf Hf O Hf O O O Hf O O O Hf O O O O O O Hf Hf O O O O Al Al Al O O O O O Pb Al Pb O Al O Al O", "tags": "0101000011111101111111011001100100101110100001111000001000010100110100101212211221211221122211122111212111112212111122111222121212212212221212221111111111111111111", "positions_angstrom": [[3.743, 9.258, 7.49], [5.084, 3.804, 11.068], [0.996, 9.025, 6.649], [3.678, 1.502, 10.911], [5.669, 6.847, 7.656], [3.729, 0.395, 7.704], [1.188, 6.043, 6.329], [9.689, 3.949, 6.098], [6.652, 8.169, 15.753], [9.428, 8.911, 12.698], [9.552, 1.697, 13.416], [8.736, 1.088, 9.611], [1.184, 7.581, 10.395], [1.474, 4.351, 11.126], [6.398, 7.084, 9.081], [7.594, 4.264, 15.519], [5.34, 0.027, 14.852], [9.637, 0.772, 14.771], [0.263, 4.688, 10.134], [0.682, 3.496, 12.249], [5.445, 5.256, 13.314], [4.702, 2.611, 14.45], [3.985, 4.706, 6.451], [9.351, 2.122, 10.747], [4.198, 1.022, 14.369], [5.349, 4.508, 5.525], [6.988, 3.467, 7.359], [8.509, 10.258, 10.53], [3.316, 0.437, 13.135], [10.188, 5.199, 8.764], [9.614, 4.097, 7.725], [1.076, 1.094, 11.92], [8.946, 6.193, 9.048], [3.477, 3.138, 6.689], [2.173, 5.643, 11.852], [4.702, 2.614, 8.771], [6.22, 4.48, 12.01], [9.536, 7.44, 13.423], [4.057, 2.914, 10.234], [4.295, 1.884, 7.386], [10.336, 2.107, 12.069], [2.595, 9.152, 6.341], [4.532, 5.652, 7.701], [8.241, 4.316, 5.393], [0.747, 9.041, 8.259], [2.617, 3.672, 10.204], [1.296, 7.03, 11.914], [7.958, 7.793, 10.952], [10.326, 6.502, 12.37], [8.18, 1.117, 6.354], [0.695, 7.567, 5.982], [9.844, 1.242, 8.364], [0.072, 10.287, 6.16], [0.232, 5.026, 5.512], [2.206, 9.884, 10.683], [2.716, 5.594, 5.926], [6.854, 4.629, 6.207], [5.634, 1.477, 6.574], [7.288, 1.22, 8.765], [6.96, 3.424, 12.964], [9.772, 1.103, 6.712], [8.125, 9.197, 11.722], [5.046, 8.304, 7.154], [3.22, 8.6, 8.883], [7.147, 5.346, 10.984], [7.64, 6.553, 10.002], [6.85, 6.189, 6.717], [1.772, 8.818, 9.553], [0.929, 5.877, 7.94], [10.278, 2.436, 5.914], [2.577, 0.599, 11.668], [7.044, 1.832, 7.269], [9.757, 1.903, 16.017], [3.007, 3.129, 21.595], [7.951, 9.911, 19.446], [1.758, 6.621, 23.181], [5.861, 4.875, 23.605], [9.526, 8.508, 19.911], [2.725, 10.111, 19.533], [0.611, 4.872, 23.607], [1.758, 3.123, 23.181], [6.729, 1.118, 19.819], [8.256, 3.122, 21.595], [9.828, 4.992, 16.338], [6.821, 4.638, 19.606], [9.67, 8.371, 22.077], [7.008, 3.124, 23.182], [4.123, 8.452, 19.918], [2.635, 3.136, 19.418], [0.614, 8.372, 23.601], [4.42, 8.375, 22.077], [5.535, 10.125, 21.791], [1.248, 3.017, 17.795], [5.323, 1.163, 18.313], [6.398, 2.809, 17.881], [0.613, 1.374, 23.604], [8.255, 6.626, 21.594], [9.329, 1.404, 19.962], [1.462, 6.919, 17.678], [8.202, 6.426, 15.878], [3.054, 4.877, 23.553], [5.418, 4.722, 18.101], [0.284, 6.62, 21.791], [4.1, 1.368, 19.918], [6.463, 10.052, 17.9], [1.611, 8.436, 19.63], [0.116, 8.552, 18.158], [7.035, 8.051, 19.263], [0.286, 3.124, 21.791], [3.005, 10.123, 21.593], [2.42, 4.484, 15.747], [9.671, 4.871, 22.078], [1.697, 4.971, 19.255], [4.152, 4.794, 19.809], [10.467, 1.463, 18.246], [3.847, 10.238, 17.785], [8.305, 1.377, 23.553], [1.757, 10.122, 23.178], [5.854, 8.081, 17.644], [1.538, 1.371, 19.677], [9.194, 7.494, 17.255], [9.671, 1.374, 22.077], [5.863, 1.373, 23.606], [7.007, 6.624, 23.18], [7.709, 2.843, 19.54], [3.055, 8.374, 23.552], [2.876, 6.771, 19.371], [3.055, 1.375, 23.546], [8.171, 6.759, 13.932], [8.302, 4.875, 23.55], [4.42, 4.875, 22.078], [9.047, 3.104, 18.091], [8.306, 8.374, 23.553], [8.255, 10.125, 21.596], [1.13, 4.984, 17.163], [5.534, 3.124, 21.792], [3.006, 6.624, 21.594], [5.864, 8.376, 23.604], [0.503, 10.394, 14.823], [0.282, 10.122, 21.791], [3.909, 2.983, 17.769], [4.423, 1.374, 22.075], [7.009, 10.124, 23.182], [5.534, 6.626, 21.79], [4.327, 6.656, 17.907], [6.798, 6.167, 17.406], [6.928, 9.494, 12.752], [6.122, 3.928, 14.483], [8.913, 3.438, 16.322], [6.835, 9.63, 14.527], [9.313, 10.226, 18.005], [1.301, 10.278, 17.696], [8.28, 10.467, 15.01], [1.9, 8.063, 12.985], [3.13, 1.326, 15.662], [8.456, 6.292, 19.287], [2.61, 10.303, 16.465], [3.806, 6.276, 14.612], [5.02, 4.518, 15.956], [1.228, 8.814, 14.459], [2.588, 8.862, 15.55], [3.676, 3.216, 15.939], [10.413, 7.645, 14.782]]}, "structure_after_r2SCAN": {"cell_angstrom": [10.5, 10.5, 29.0], "elements": "Si O Si O Si O Si Si O O O Si O Si O O O Si O O O O Si O Si O O O O Si O O O O O O Si Si Si Si Si O O O O O Si O O O O O O O O O Si O O O Si Si O O O Si O Si O O Si Si O O Hf Hf O O Hf O Hf O O O O Hf Hf O Hf O Hf O O Hf O O O O O Hf O Hf O O O O Hf O O O O Hf O O Hf O O Hf Hf O O Hf O Hf Hf O Hf O O O Hf O O O Hf O O O O O O Hf Hf O O O O Al Al Al O O O O O Pb Al Pb O Al O Al O", "tags": "0101000011111101111111011001100100101110100001111000001000010100110100101212211221211221122211122111212111112212111122111222121212212212221212221111111111111111111", "positions_angstrom": [[3.743, 9.258, 7.49], [4.992, 3.836, 11.0], [0.996, 9.025, 6.649], [3.747, 1.384, 10.831], [5.669, 6.847, 7.656], [3.729, 0.395, 7.704], [1.188, 6.043, 6.329], [9.689, 3.949, 6.098], [6.387, 8.144, 15.49], [9.464, 8.949, 12.596], [9.491, 1.511, 13.224], [8.727, 1.093, 9.574], [1.229, 7.453, 10.287], [1.423, 4.263, 11.139], [6.398, 7.084, 9.081], [7.396, 4.228, 15.318], [5.352, 0.176, 14.696], [9.605, 0.656, 14.6], [0.258, 4.653, 10.122], [0.553, 3.51, 12.288], [5.461, 5.304, 13.156], [4.513, 2.648, 14.133], [3.985, 4.706, 6.451], [9.286, 2.172, 10.679], [4.126, 1.04, 14.174], [5.349, 4.508, 5.525], [6.988, 3.467, 7.359], [8.55, 10.248, 10.462], [3.23, 0.328, 13.021], [10.188, 5.199, 8.764], [9.614, 4.097, 7.725], [1.103, 1.212, 11.713], [8.946, 6.193, 9.048], [3.477, 3.138, 6.689], [2.169, 5.545, 11.832], [4.702, 2.614, 8.771], [6.193, 4.468, 11.883], [9.565, 7.48, 13.323], [4.024, 2.852, 10.215], [4.295, 1.884, 7.386], [10.289, 2.102, 11.966], [2.595, 9.152, 6.341], [4.532, 5.652, 7.701], [8.241, 4.316, 5.393], [0.747, 9.041, 8.259], [2.529, 3.496, 10.255], [1.314, 6.94, 11.809], [7.968, 7.779, 10.927], [10.326, 6.507, 12.277], [8.18, 1.117, 6.354], [0.695, 7.567, 5.982], [9.844, 1.242, 8.364], [0.072, 10.287, 6.16], [0.232, 5.026, 5.512], [2.091, 9.808, 10.68], [2.716, 5.594, 5.926], [6.854, 4.629, 6.207], [5.634, 1.477, 6.574], [7.288, 1.22, 8.765], [6.861, 3.352, 12.822], [9.772, 1.103, 6.712], [8.135, 9.206, 11.643], [5.046, 8.304, 7.154], [3.22, 8.6, 8.883], [7.16, 5.3, 10.892], [7.646, 6.548, 9.973], [6.85, 6.189, 6.717], [1.758, 8.755, 9.518], [0.929, 5.877, 7.94], [10.278, 2.436, 5.914], [2.553, 0.568, 11.543], [7.044, 1.832, 7.269], [9.637, 1.865, 15.762], [2.749, 3.131, 21.237], [7.711, 9.908, 19.091], [1.5, 6.623, 22.823], [5.604, 4.878, 23.247], [9.277, 8.484, 19.559], [2.476, 10.129, 19.182], [0.354, 4.874, 23.25], [1.501, 3.125, 22.823], [6.482, 1.109, 19.48], [7.999, 3.125, 21.238], [9.635, 4.976, 16.002], [6.575, 4.626, 19.293], [9.412, 8.373, 21.719], [6.751, 3.126, 22.824], [3.905, 8.459, 19.526], [2.394, 3.152, 19.08], [0.356, 8.374, 23.244], [4.163, 8.377, 21.719], [5.278, 10.127, 21.434], [1.012, 3.039, 17.471], [5.092, 1.156, 17.97], [6.157, 2.802, 17.554], [0.356, 1.376, 23.246], [7.998, 6.629, 21.237], [9.071, 1.396, 19.623], [1.233, 6.94, 17.346], [7.917, 6.354, 15.644], [2.797, 4.879, 23.196], [5.164, 4.718, 17.808], [0.026, 6.622, 21.434], [3.859, 1.376, 19.575], [6.223, 10.034, 17.579], [1.362, 8.45, 19.304], [-0.12, 8.537, 17.817], [6.801, 8.037, 18.945], [0.029, 3.126, 21.433], [2.747, 10.125, 21.236], [2.232, 4.515, 15.419], [9.413, 4.874, 21.72], [1.455, 4.993, 18.91], [3.895, 4.786, 19.503], [10.248, 1.467, 17.944], [3.604, 10.276, 17.47], [8.048, 1.379, 23.195], [1.5, 10.124, 22.821], [5.546, 8.084, 17.385], [1.293, 1.382, 19.361], [8.954, 7.435, 16.94], [9.414, 1.376, 21.72], [5.605, 1.376, 23.249], [6.749, 6.626, 22.822], [7.459, 2.832, 19.189], [2.798, 8.376, 23.194], [2.604, 6.782, 19.021], [2.797, 1.378, 23.189], [8.16, 6.853, 13.771], [8.045, 4.877, 23.192], [4.163, 4.877, 21.72], [8.824, 3.098, 17.77], [8.048, 8.376, 23.196], [7.997, 10.127, 21.238], [0.932, 5.006, 16.807], [5.277, 3.126, 21.435], [2.748, 6.626, 21.237], [5.606, 8.379, 23.246], [0.563, 10.39, 14.694], [0.024, 10.125, 21.434], [3.667, 3.024, 17.458], [4.165, 1.376, 21.718], [6.751, 10.126, 22.824], [5.277, 6.628, 21.432], [4.044, 6.618, 17.571], [6.508, 6.18, 17.145], [6.91, 9.518, 12.63], [5.952, 3.892, 14.282], [8.772, 3.412, 16.013], [6.758, 9.621, 14.389], [9.095, 10.221, 17.678], [1.081, 10.274, 17.396], [8.302, 10.282, 14.886], [1.997, 7.982, 12.825], [3.014, 1.368, 15.417], [8.21, 6.274, 18.967], [2.355, 10.361, 16.141], [3.751, 6.371, 14.344], [4.834, 4.499, 15.685], [1.3, 8.8, 14.236], [2.642, 8.881, 15.319], [3.473, 3.252, 15.628], [10.51, 7.68, 14.625]]}, "run_times": ["melt and quench of 2 cells with the learned potential PET-MAD, 64 runs (163 atoms): 2,264 to 5,360 s each on 4 vCPUs (AMD EPYC, Intel Xeon).", "r²SCAN relaxation, 128 runs (163 atoms): 98 to 851 s each on 16 vCPUs (AMD EPYC, Intel Xeon).", "HSE06 single point, 4 runs (163 atoms): 408 to 839 s each on 16 vCPUs (AMD EPYC, Intel Xeon)."]}